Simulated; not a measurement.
{"formula": "NaBrO3", "space_group": "P2_13", "property": "the electronic and static permittivities, Born charges and optical vibrations at Γ", "method": {"name": "the dielectric response, starting from the crystal as relaxed in B3LYP", "program": "our DFT code", "run_in": "B3LYP", "as_run": ["Our DFT code calculated the response to a field and the vibrations at Γ by perturbation theory in B3LYP, for the relaxed crystal. The force constants come from a coarser k-mesh than usual, and are corrected by the change that r²SCAN shows between the two."], "by_quantity": ["birefringence: B3LYP, of the electrons alone, at long wavelengths; in size", "refractive index: B3LYP, of the electrons alone, at long wavelengths"], "in_general": "Perturbation theory gives the electronic permittivity and, except in most magnets, the Born charges. Where it can't take the ground state's functional, another stands in. Harmonic vibrations give the ions' part. Against measurements, r²SCAN's electronic permittivity was typically 5% off (HSE06's 2%), at worst 31% high or 66% low, and the top frequency 3%. Across 120 crystals, r²SCAN's static permittivity was typically 4% off below 20, and 21% above. Our DFT code gives the electrons' response and force constants. A repeat uses VASP. Our own scripts take slopes where runs give only forces or Berry phases, impose symmetry and sum rules, find the modes, and apply Gonze and Lee's formulas."}, "notes": ["Our DFT code calculated the response to a field and the vibrations at Γ by perturbation theory in B3LYP, for the relaxed crystal. The force constants come from a coarser k-mesh than usual, and are corrected by the change that r²SCAN shows between the two."], "values": {"electronic_permittivity": 2.5, "static_permittivity": 6.0, "refractive_index": 1.583, "birefringence": 0, "lowest_optical_vibration_at_Γ_in_cm⁻¹": 69, "highest_vibration_at_Γ_without_the_longitudinal_shift_in_cm⁻¹": 819, "highest_vibration_at_Γ_with_the_longitudinal_shift_in_cm⁻¹": 836}, "structure": {"cell": {"a": 6.789}, "sites": [["Na", "4a", 0.0784, 0.0784, 0.0784], ["Br", "4a", 0.4057, 0.4057, 0.4057], ["O", "12b", 0.0049, 0.2119, 0.403]], "relaxed_in": "B3LYP", "starting_structure": "a measured one from the Crystallography Open Database"}, "notes_on_the_results": {"notes": ["Electronic permittivity ε∞, with the ions held: 2.50. Well below the gap and above the vibrations, the mean gives a refractive index of 1.583.", "Born charges in e, as means over directions: Na +1.18, Br +2.43 (principal values +1.87, +2.71 and +2.71), O −1.20 (principal values −1.95, −0.85 and −0.81).", "Static permittivity, with the ions free and the cell held: 5.99. Of the 3.49 that the ions add to the mean, 0.88 comes from the vibration at 123 cm⁻¹ (kinetic energy 51% O and 46% Na), 0.72 from that at 146 cm⁻¹ (55% Na and 43% O) and 0.53 from that at 162 cm⁻¹ (65% Na, 22% O and 13% Br). The lowest vibration that adds 0.1 or more is at 79 cm⁻¹ (52% Br, 30% O and 18% Na), and adds 0.28. The polar vibrations' mean frequency, weighted by what each adds and taken over inverse squares, is 135 cm⁻¹.", "Optical vibrations at Γ, without the longitudinal shift, run from 69 to 819 cm⁻¹, and number 57. The lowest one's kinetic energy is 48% Br, 39% O and 13% Na, and the highest one's 86% O and 14% Br. With the field that a long polar wave brings, the highest frequency in any direction is 836 cm⁻¹, and that vibration's kinetic energy is 80% O and 20% Br."]}, "run_times": {"this_calculation": ["Our DFT code, B3LYP DFPT Γ-point phonons with their ground state (20 atoms, 3×3×3 k-mesh): 9.7 min on 32 vCPUs (Intel Xeon).", "Our DFT code, r²SCAN DFPT Γ-point phonons with their ground state, 2 runs (20 atoms): 72 s (3×3×3 k-mesh) and 2.1 min (32 k-points) on 16 vCPUs (AMD EPYC).", "Our DFT code, B3LYP single point (20 atoms, 3×3×3 k-mesh): 24 s on 16 vCPUs (AMD EPYC).", "Our DFT code, B3LYP DFPT permittivity and Born charges with their ground state (20 atoms, 3×3×3 k-mesh): 1.9 min on 32 vCPUs (Intel Xeon).", "Together these used 7.2 vCPU-hours."]}}